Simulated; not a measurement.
{"formula": "Y2Ga3Si", "space_group": "Pmm2", "property": "optical response and colour of a metal", "method": {"name": "r²SCAN", "program": "dft", "known_error": "In our tests on 21 metals, its reflectance near 633 nm missed the measured one by 4 percentage points in the median, but by 19 to 28 in copper, TiN and AuAl₂, and in an earlier test by 38 in VN."}, "notes": ["The spectrum is that of independent particles, without local fields or spin–orbit coupling. The free electrons' damping isn't calculated, but taken as 0.1 eV. The transitions between bands are smeared by 0.1 eV, and their lifetimes, which would smooth peaks and dips, are left out.", "A reflectance is a flat surface's at normal incidence, and the colour is that of its mirror reflection in daylight. They and ε are means over polarisations. The film is free-standing and has that mean ε, and the sunlight is AM1.5G. The sphere is far smaller than the wavelength, and a value for a range is a mean over photon energy.", "The lowest plasmon is taken as the first energy at which ε₁ rises through zero with an ε₂ under 2, or under 5 if that zero is sharp. The strongest peak of energy loss can lie far higher. Over 8 eV ε₁ often grazes zero, so the plasmon can be many eV wide, and another zero could have counted. Its energy hasn't been tested against measurement."], "values": {"unscreened_plasma_energy_of_free_electrons_eV": 4.09, "least_unscreened_plasma_energy_over_polarisations_eV": 3.69, "polarisation_of_plasmon_and_onset": "along b", "lowest_plasmon_eV": 14.59, "interband_onset_eV": null, "reflectance_percent": {"450 nm": 50, "550 nm": 58, "633 nm": 60, "650 nm": 59}, "permittivity_at_633_nm": {"ε1": 4.4, "ε2": 34}, "interband_ε2": {"0.5 eV": 15, "0.75 eV": 8.1, "1 eV": 8.2, "1.25 eV": 12, "1.5 eV": 19, "2 eV": 32, "3 eV": 14, "5 eV": 9.7}, "colour_CIELAB": {"L*": 80, "a*": 0, "b*": 7, "C*": 7}, "sunlight_absorbed_by_an_opaque_piece_percent": 47, "daylight_through_a_10_nm_film_percent": 19, "width_of_hyperbolic_range_eV": 0.0, "absorption_of_a_small_sphere_in_water_um2_per_um3": {"400 to 700 nm": 14, "700 to 1350 nm": 3.9}, "mean_interband_ε2_from_800_to_2500_nm": 12}, "structure": {"cell": {"a": 4.102, "b": 4.13, "c": 7.145}, "sites": [["Y", "1a", 0, 0, 0], ["Y", "1b", 0, 0.5, 0.4901], ["Ga", "1c", 0.5, 0, 0.3286], ["Ga", "1c", 0.5, 0, 0.664], ["Ga", "1d", 0.5, 0.5, 0.829], ["Si", "1d", 0.5, 0.5, 0.1605]], "relaxed_in": "r²SCAN", "starting_structure": "a calculated one from the Alexandria database"}, "ground_state": {"method": "r²SCAN", "program": "dft", "energy_above_hull_meV_per_atom": 0, "magnetic_order": "none"}, "notes_on_the_results": {"notes": ["The free electrons' plasma energy is 4.09 eV (3.7 along a, 4.4 along b and 4.1 along c). The plasmon is given for light polarised along b, where the crystal conducts best. That polarisation's ε₁ first rises through zero at 0.89 eV, but with an ε₂ of 12 that is too damped to count as a plasmon. The lowest zero that is sharp, or has little loss, is the plasmon at 14.59 eV. By axis, the lowest plasmons are: 0.83 eV along a, none under 8 eV (a zero at 0.89 eV is too damped) along b and none under 8 eV (a zero at 0.96 eV is too damped) along c.", "Up to 8 eV, the mean ε₂ of the transitions between bands has local peaks of 34 at 1.9 eV and 16 at 3.6 eV. For light polarised along b, the ε₂ of the transitions between bands is already over 1 at 0.3 eV, the lowest energy that is looked at, so no onset is given. A clear window, in which it stays under 1 just above the plasmon, is looked for only where the plasmon lies under 5 eV.", "Between 0.5 and 5 eV, a small sphere of it in water absorbs with its most prominent peak at 0.80 eV, where its cross-section for each volume is 9.1 μm² per μm³ and ε is −2.3 + 5.0i for the polarisation that absorbs most. By 5 eV that cross-section has risen further, to 53. The sphere's plasmon needs ε₁ near −3.5 and a small ε₂.", "From 2.33 eV to 3.28 eV, ε₁ is negative for one polarisation and positive for another, and that is the widest of several such stretches. But to count as hyperbolic it has to be larger in size than ε₂ in both, and no such range is 0.05 eV wide. Within that stretch it comes nearest at 2.90 eV, where ε is −1.5 + 12i along a, 1.9 + 15i along b and 0.97 + 16i along c."]}, "run_times": {"this_property": ["r²SCAN single point with independent-particle optics (6 atoms, 486 k-points, 46 empty bands): 7.9 min on 4 vCPUs (AMD EPYC)."]}}